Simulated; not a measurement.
{"formula": "CHO", "space_group": "P-1", "property": "refractive index and optical absorption", "method": {"name": "r²SCAN+rVV10 by independent particles, moved to HSE06's gap, without excitons, local fields, phonons or spin–orbit coupling", "program": "dft", "known_error": "In our tests on three crystals of molecules or rare-gas atoms the refractive index was 6 to 9% too high, partly because their relaxed cells are denser than the measured ones."}, "notes": ["Local fields, which are strong in a molecule or a molecular ion, would lower the index most along its bonds, and can halve the birefringence, though they hardly changed a carbonate's.", "The onsets rest on HSE06's gap, which is too narrow in such crystals, and leave out excitons, which lower a real edge and so take back much of that error, or reverse it. In our two tests, that gap lay 0.3 and 0.4 eV above the measured edge of absorption.", "Coordinates of k are in the reciprocal axes of the conventional cell.", "The remaining notes are on the crystal's structure and ground state.", "In a crystal of molecules, the gap in r²SCAN+rVV10 was typically 35 to 45% narrower than by G₀W₀ in our tests."], "structure": {"cell": {"a": 5.584, "b": 5.993, "c": 8.981, "alpha": 71.59, "beta": 88.34, "gamma": 70.83}, "sites": [["C", "2i", 0.0213, 0.0621, 0.3378], ["C", "2i", 0.023, 0.1559, 0.1626], ["C", "2i", 0.1149, 0.0959, 0.5888], ["C", "2i", 0.1371, 0.1556, 0.4272], ["C", "2i", 0.2208, 0.2154, 0.6802], ["H", "2i", 0.2417, 0.2791, 0.371], ["H", "2i", 0.2278, 0.1685, -0.0082], ["H", "2i", 0.2937, 0.6143, 0.1407], ["H", "2i", 0.4655, 0.3785, 0.6844], ["H", "2i", 0.4332, 0.58, 0.8332], ["O", "2i", 0.1374, 0.2327, 0.8062], ["O", "2i", 0.1735, 0.7132, 0.9221], ["O", "2i", 0.2489, 0.0999, 0.1094], ["O", "2i", 0.3946, 0.3037, 0.6132], ["O", "2i", 0.4308, 0.5057, 0.2217]], "relaxed_in": "r²SCAN+rVV10", "starting_structure": "a measured one from the Crystallography Open Database"}, "values": {"refractive_index_at_long_wavelengths": 1.72, "electronic_permittivity": 2.96, "refractive_index_at_589_nm": 1.76, "refractive_index_at_589_nm_by_polarisation": {"at 46° from b": 1.55, "at 28° from a": 1.8, "at 10° from c": 1.91}, "birefringence_at_long_wavelengths": 0.31, "birefringence_at_589_nm": 0.354, "abbe_number": 23, "onset_of_direct_absorption_at_1_per_μm_eV": 4.46, "onset_above_band_gap_eV": 0.09, "onset_of_direct_absorption_at_10_per_μm_eV": 4.51, "direct_absorption_at_589_nm_per_μm": 0, "efficiency_of_an_ideal_solar_cell_0.5_μm_thick_by_direct_absorption_percent": 0.0}, "ground_state": {"method": "r²SCAN+rVV10", "program": "dft", "energy_above_hull_meV_per_atom": 108, "magnetic_order": "none"}, "notes_on_the_results": {"notes": ["Every transition is moved up by 0.93 eV, which makes the least direct gap 4.46 eV, as in HSE06. The band gap in HSE06 is 4.37 eV, and without phonons nothing is absorbed between the two.", "The transition across r²SCAN+rVV10's least direct gap, at the zone-boundary point k = (0.5, 0.5, 0.5), is weak: its Kane energy 2|p|²/m is 0.49 eV, as a mean over polarisations. The first transition at that point whose mean Kane energy is 1 eV or more lies 0.39 eV higher. But absorption is strong just above that gap, so the transition across the least direct gap doesn't describe the edge.", "Some polarisation reaches 1 per μm at 4.46 eV, and at 5.35 eV all of them do, a spread of 0.88 eV. The first polarisation lies at 49° from b and the last at 58° from b, 70° apart.", "Up to 11 eV, the mean ε₂, smoothed by 0.1 eV, has 5 peaks, of which the lowest in energy and the most prominent are 3.7 at 4.9 eV, 3.3 at 5.8 eV, 1.6 at 7.2 eV and 1.8 at 8.5 eV.", "The remaining notes are on the crystal's structure and ground state.", "Its volume ends 7% smaller and its cell's b ends 6% shorter than in the measured structure from which it began. The calculation leaves out thermal and zero-point expansion."]}, "run_times": {"this_property": ["HSE06 single point with band energies (30 atoms, 24 k-points, bands at 5 k-points): 9 s on 16 vCPUs (AMD EPYC).", "r²SCAN+rVV10 single point with independent-particle optics (30 atoms, 75 k-points, 124 bands, k·p interpolation between the k-points): 13 s on 16 vCPUs (AMD EPYC).", "r²SCAN+rVV10 single point with independent-particle optics (30 atoms, 75 k-points, 1 k-point for the optics, 45 empty bands): 8 s on 16 vCPUs (AMD EPYC).", "Together these used 8.0 vCPU-minutes."]}}